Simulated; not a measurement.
{"formula": "CsLi2TlBr6", "space_group": "P1", "property": "relaxed structure and formation energy", "method": {"name": "r²SCAN+rVV10", "program": "dft"}, "notes": ["The values with spin–orbit coupling rest on a further run, with no atom moved. All the others leave it out.", "The hull is built from a list of measured and predicted phases of these elements, in the same method. Most of those were relaxed by a learned potential and then loosely by DFT, which in a few left the potential's cell as it was.", "Without spin–orbit coupling, which lowers free atoms of Tl, Pb, Bi and Po, the cohesive energy is too high.", "A label such as Li1 counts that element's sites, in the structure's order.", "The formation energy is relative to bcc Cs, bcc Li, hcp Tl and solid Br₂.", "Our list of phases has no other structure of this formula, so none was compared.", "The gap of a halide in r²SCAN+rVV10 is typically 25 to 35% too narrow, by our tests."], "caution": "Some of these results are doubtful; see the notes after them.", "structure": {"cell": {"a": 6.898, "b": 6.867, "c": 7.34, "alpha": 98.6, "beta": 98.83, "gamma": 109.79}, "sites": [["Cs", "1a", 0, 0, 0], ["Li", "1a", 0.6047, 0.1163, 0.5171], ["Li", "1a", 0.5665, 0.5639, 0.3292], ["Tl", "1a", 0.1158, 0.6094, 0.5189], ["Br", "1a", 0.3323, 0.3353, 0.4954], ["Br", "1a", 0.324, 0.7664, 0.2451], ["Br", "1a", 0.4361, 0.9254, 0.7795], ["Br", "1a", 0.7623, 0.3189, 0.2402], ["Br", "1a", 0.9108, 0.4339, 0.7741], ["Br", "1a", 0.8826, 0.8761, 0.4855]], "relaxed_in": "r²SCAN+rVV10", "before_relaxation": {"source": "a calculated one from the Alexandria database", "space_group": "P1", "cell": {"a": 7.047, "b": 7.119, "c": 7.952, "alpha": 102.38, "beta": 99.09, "gamma": 109.09}, "sites": [["Cs", "1a", 0, 0, 0], ["Li", "1a", 0.584, 0.1881, 0.549], ["Li", "1a", 0.6257, 0.6569, 0.3285], ["Tl", "1a", 0.1522, 0.677, 0.4885], ["Br", "1a", 0.363, 0.402, 0.4293], ["Br", "1a", 0.4014, 0.8706, 0.2655], ["Br", "1a", 0.4678, 0.9781, 0.77], ["Br", "1a", 0.8294, 0.4456, 0.1851], ["Br", "1a", 0.9434, 0.4781, 0.7096], ["Br", "1a", 0.9483, 0.9539, 0.5149]]}}, "values": {"formation_energy_eV_per_atom": -1.326, "energy_above_hull_meV_per_atom": 47, "cohesive_energy_eV_per_atom": 2.85, "band_gap_eV": 1.8, "gap_is_direct": true, "least_direct_gap_eV": 1.8, "density_g_per_cm3": 4.37, "volume_Å3_per_atom": 31.56, "magnetic_order": "none", "formation_energy_with_spin_orbit_eV_per_atom": -1.317, "band_gap_with_spin_orbit_eV": 1.73, "least_direct_gap_with_spin_orbit_eV": 1.73, "dimensions_of_bonding": 3, "is_polar": true, "nearest_neighbours_Å": {"Li–Br": 2.45, "Tl–Br": 2.7, "Cs–Br": 3.57}, "neighbours": {"Cs": "9 Br at 3.57 to 3.93 Å", "Li1": "6 Br (2 at 2.68, 3 at 2.78 and 1 at 2.93 Å) [LiBr₆ octahedron, angles 82 to 94°]", "Li2": "4 Br (2 at 2.45, 1 at 2.56 and 1 at 2.58 Å) [LiBr₄, with angles of 95 to 152°]", "Tl": "6 Br at 2.70 to 2.84 Å [TlBr₆ octahedron, angles 82 to 95°]", "Br1": "2 Li at 2.45 and 2.78 Å, 1 Tl at 2.77 Å and 1 Cs at 3.89 Å", "Br2 and Br4": "2 Li at 2.56 to 2.78 Å, 1 Tl at 2.78 to 2.84 Å and 1 Cs at 3.57 to 3.59 Å", "Br3 and Br5": "1 Li at 2.68 Å, 1 Tl at 2.70 to 2.73 Å and 2 Cs at 3.77 to 3.81 Å", "Br6": "2 Li at 2.45 and 2.93 Å, 1 Tl at 2.83 Å and 2 Cs at 3.64 and 3.93 Å"}, "shortest_distances_of_other_pairs_Å": {"Li–Li": 3.62, "Li–Tl": 3.68}, "lowest_mixture_of_other_formulas": [{"formula": "Cs3Tl2Br9", "space_group": "R-3c", "share_of_atoms": 0.467, "formation_energy_eV_per_atom": -1.289, "structure_is_by_analogy": true}, {"formula": "LiBr", "space_group": "Fm-3m", "share_of_atoms": 0.4, "formation_energy_eV_per_atom": -1.736, "structure_is_from": "the Materials Project"}, {"formula": "TlBr3", "space_group": "C2/m", "share_of_atoms": 0.133, "formation_energy_eV_per_atom": -0.577, "structure_is_by_analogy": true}], "energy_above_that_mixture_meV_per_atom": 47}, "notes_on_the_results": {"notes": ["DFT reaches this structure both by itself and after a learned potential has taken the relaxation's first steps. No distortion of lower symmetry was looked for, except any that an order of spins or orbitals brings, so the crystal may be unstable against one.", "The crystal's relaxation moved far from the starting structure.", "Through its 6 Br, Li1 shares edges with 2 Li and 2 Tl, and corners with 2 Tl. Through its 4 Br, Li2 shares edges with 2 Li and 2 Tl. Through its 6 Br, Tl shares edges with 4 Li, and corners with 2 Li. That count leaves out Cs.", "No moments survive from a start with parallel spins.", "The band gap is direct, at Γ."], "on_the_method": {"known_error": "On compounds with a large volume per atom in our tests, it missed measured formation enthalpies by 0.06 eV per atom and volumes by 1.7% on average. Its competing phases and elements may have used any of our builds. Put on one zero, their energies agreed within 0.13 meV per atom in nine of ten, but about one magnetic run in fifty ended in another state."}}, "run_times": {"relaxation_and_ground_state": ["The learned potential PET-MAD, first guess at the structure, which DFT may not use (10 atoms): 17 s on 4 vCPUs (AMD EPYC).", "r²SCAN+rVV10 single point, 3 runs (10 atoms): from 7 s (36 k-points, spin-polarised) to 23 s (150 k-points) on 16 vCPUs (Intel Xeon), summing to 37 s.", "r²SCAN+rVV10 single point (10 atoms, 3×3×3 k-mesh): 15 s on 4 vCPUs (Intel Xeon).", "r²SCAN+rVV10 relaxation, 3 runs (10 atoms): from 9 s (3×3×3 k-mesh, 8 steps) to 24 s (3×3×3 k-mesh, 2 steps) on 16 vCPUs (Intel Xeon), summing to 43 s.", "r²SCAN+rVV10 single point with band energies (10 atoms, 36 k-points, bands at 154 k-points): 12 s on 16 vCPUs (Intel Xeon).", "r²SCAN+rVV10 single point with band energies (10 atoms, 36 k-points, bands at 7 k-points): 21 s on 4 vCPUs (Intel Xeon).", "r²SCAN+rVV10+SOC single point with band energies (10 atoms, 3×3×3 k-mesh, bands at 12 k-points): 15 s on 16 vCPUs (Intel Xeon).", "Together these used 32 vCPU-minutes."]}}